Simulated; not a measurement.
{"formula": "LaNi12B6", "space_group": "Cmc2_1", "property": "sound speeds, the Debye temperature, and rough estimates of the thermal conductivity", "method": {"name": "Christoffel's equation for sound, starting from the crystal as relaxed in r²SCAN", "program": "VASP 6.6.1", "in_general": "The elastic constants, from strained cells in the ground state's own method, give the speeds and the Debye temperature. Cahill's model gives the conductivity of a glass, and Slack's formula a rough one for the crystal, with no scattering calculated and the anharmonicity guessed from Poisson's ratio. In our test on 51 measured crystals, with r²SCAN's elastic constants, Slack's was typically off by a factor of 2.6, either way. The ground state's own program gives the stresses. Our own scripts fit the elastic constants to them, and apply the published formulas."}, "structure": {"cell": {"a": 9.538, "b": 7.349, "c": 11.002}, "sites": [["La", "4a", 0, 0.1675, -0.001], ["Ni", "4a", 0, 0.2244, 0.3991], ["Ni", "4a", 0, 0.4289, 0.5843], ["Ni", "8b", 0.1338, 0.0127, 0.2427], ["Ni", "8b", 0.1334, 0.3291, 0.7634], ["Ni", "8b", 0.1329, 0.3415, 0.2252], ["Ni", "8b", 0.1816, 0.1891, 0.5621], ["Ni", "8b", 0.1895, 0.4656, 0.432], ["B", "4a", 0, 0.1645, 0.668], ["B", "4a", 0, 0.4857, 0.3365], ["B", "8b", 0.2054, 0.1905, 0.3777], ["B", "8b", 0.2127, 0.4651, 0.6127]], "relaxed_in": "r²SCAN", "starting_structure": "a measured one from the Crystallography Open Database"}, "values": {"longitudinal_sound_speed_of_a_polycrystal_in_km/s": null, "shear_sound_speed_of_a_polycrystal_in_km/s": null, "Debye_mean_of_the_sound_speeds_in_km/s": null, "highest_sound_speed_in_any_direction_in_km/s": null, "lowest_sound_speed_in_any_direction_in_km/s": null, "acoustic_impedance_of_a_polycrystal_in_MRayl": null, "Debye_temperature_from_the_elastic_constants_in_K": null, "least_lattice_thermal_conductivity_at_300_K_by_Cahill's_model_in_W/(m_K)": null, "lattice_thermal_conductivity_at_300_K_by_Slack's_formula_in_W/(m_K)": null}, "notes_on_the_results": {"notes": ["Sound, from the elastic constants by VASP's r²SCAN: not settled, since a strained cell's calculation failed."]}, "run_times": {"this_calculation": ["The learned potential PET-OMat, finite-difference Hessian to precondition DFT's relaxation (38 atoms): 29 s on 4 vCPUs (AMD EPYC).", "VASP, r²SCAN relaxation in a fixed cell for the elastic constants, unfinished (38 atoms, 600 k-points): 5.0 h on 32 vCPUs (Intel Xeon).", "Together these used 160 vCPU-hours."]}}